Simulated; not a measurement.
{"formula": "TaNi5Cu2", "space_group": "I4/mmm", "property": "optical response and colour of a metal", "method": {"name": "r²SCAN", "program": "dft", "known_error": "In our tests on 21 metals, its reflectance near 633 nm missed the measured one by 4 percentage points in the median, but by 19 to 28 in copper, TiN and AuAl₂, and in an earlier test by 38 in VN."}, "notes": ["The spectrum is that of independent particles, without local fields or spin–orbit coupling. The free electrons' damping isn't calculated, but taken as 0.1 eV. The transitions between bands are smeared by 0.1 eV, and their lifetimes, which would smooth peaks and dips, are left out.", "A reflectance is a flat surface's at normal incidence, and the colour is that of its mirror reflection in daylight. They and ε are means over polarisations. The film is free-standing and has that mean ε, and the sunlight is AM1.5G. The sphere is far smaller than the wavelength, and a value for a range is a mean over photon energy.", "r²SCAN puts the filled d bands of Cu too high, so any transitions from them begin too low, in a true metal by some tenths of an eV.", "The lowest plasmon is taken as the first energy at which ε₁ rises through zero with an ε₂ under 2, or under 5 if that zero is sharp. The strongest peak of energy loss can lie far higher. Over 8 eV ε₁ often grazes zero, so the plasmon can be many eV wide, and another zero could have counted. Its energy hasn't been tested against measurement."], "structure": {"cell": {"a": 3.631, "c": 13.91}, "sites": [["Ta", "2a", 0, 0, 0], ["Ni", "2b", 0, 0, 0.5], ["Ni", "8g", 0, 0.5, 0.1272], ["Cu", "4e", 0, 0, 0.2521]], "relaxed_in": "r²SCAN", "starting_structure": "a calculated one from the Alexandria database"}, "values": {"unscreened_plasma_energy_of_free_electrons_eV": 3.06, "least_unscreened_plasma_energy_over_polarisations_eV": 2.84, "polarisation_of_plasmon_and_onset": "along c", "lowest_plasmon_eV": 11.99, "interband_onset_eV": null, "reflectance_percent": {"450 nm": 61, "550 nm": 61, "633 nm": 66, "650 nm": 66}, "permittivity_at_633_nm": {"ε1": -7.7, "ε2": 35}, "interband_ε2": {"0.5 eV": 59, "0.75 eV": 56, "1 eV": 55, "1.25 eV": 38, "1.5 eV": 41, "2 eV": 33, "3 eV": 15, "5 eV": 8.1}, "plasmonic_quality_−ε1/ε2_at_633_nm": 0.22, "colour_CIELAB": {"L*": 83, "a*": 2, "b*": 2, "C*": 2}, "sunlight_absorbed_by_an_opaque_piece_percent": 37, "daylight_through_a_10_nm_film_percent": 15, "width_of_hyperbolic_range_eV": 0.0, "absorption_of_a_small_sphere_in_water_um2_per_um3": {"400 to 700 nm": 12, "700 to 1350 nm": 3.2}, "mean_interband_ε2_from_800_to_2500_nm": 50}, "ground_state": {"method": "r²SCAN", "program": "dft", "energy_above_hull_meV_per_atom": 22, "magnetic_order": "none"}, "notes_on_the_results": {"notes": ["The free electrons' plasma energy is 3.06 eV (2.8 across c and 3.5 along c). The plasmon is given for light polarised along c, where the crystal conducts best. That polarisation's ε₁ first rises through zero at 0.57 eV, but with an ε₂ of 59 that is too damped to count as a plasmon. The lowest zero that is sharp, or has little loss, is the plasmon at 11.99 eV.", "For light polarised along c, the ε₂ of the transitions between bands is already over 1 at 0.3 eV, the lowest energy that is looked at, so no onset is given. A clear window, in which it stays under 1 just above the plasmon, is looked for only where the plasmon lies under 5 eV.", "The absorption of a small sphere of it in water has no strong, clear peak between 0.5 and 5 eV, but rises to 66 μm² per μm³ by 5 eV. The sphere's plasmon needs ε₁ near −3.5 and a small ε₂.", "From 1.54 eV to 1.83 eV, ε₁ is negative for one polarisation and positive for another, and that is the widest of several such stretches. But to count as hyperbolic it has to be larger in size than ε₂ in both, and no such range is 0.05 eV wide. Within that stretch it comes nearest at 1.72 eV, where ε is 10 + 42i across c and −8.1 + 37i along c."]}, "run_times": {"this_property": ["r²SCAN single point with independent-particle optics (8 atoms, 800 k-points, 61 empty bands): 24 min on 4 vCPUs (Intel Xeon)."]}}